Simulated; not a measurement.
{"formula": "Cr2NiRh6", "space_group": "C2/m", "property": "magnetic ground state among collinear orders", "method": {"name": "r²SCAN", "program": "dft", "known_error": "On metals of V to Ni other than oxides and halides in our tests, it told rightly whether a magnet has a net moment or is an antiferromagnet in 82 of 96, made strong magnets' net moments 14% too large on average, and gave moments to 13 of 22 that have no magnetic order. Its competing phases and elements may have used any of our builds. Put on one zero, their energies agreed within 0.13 meV per atom in nine of ten, but about one magnetic run in fifty ended in another state."}, "notes": ["The moments are spins alone, and a site's is that within a sphere whose radius is about 0.4 of its atom's shortest bond.", "A label such as Rh1 counts that element's sites, in the structure's order.", "The polarisation is averaged over about 0.1 eV.", "Moments that are too large can reverse the polarisation's sign, as they do in iron.", "r²SCAN puts the magnetic metals Cr, Fe and Co too low in energy beside many of their compounds, so one that has been made can seem unstable, most of all where that element is among its competing phases.", "In our tests r²SCAN made most magnetic metals' net moments too large, a few by over half. A weak moment can be several times too large, and even a large one may not be real."], "caution": "Some of these results are doubtful; see the notes after them.", "values": {"magnetic_order": "ferrimagnetic", "kind_of_order_is_decided_in_this_method": true, "net_moment_μB_per_formula_unit": 2.06, "magnetisation_T": 0.2, "site_moments_μB": {"Cr": 2.69, "Ni": -0.81, "Rh1": -0.51, "Rh2": -0.48, "Rh3": -0.56}, "spin_polarisation_at_fermi_level_percent": 35, "list_of_orders": [{"order": "parallel spins on Cr with Ni, Rh1 and Rh3 opposed", "energy_meV_per_magnetic_atom": 0}, {"order": "spins opposed in none of the Cr–Cr pairs at 3.74 Å, all at 4.54 Å and all at 4.67 Å", "energy_meV_per_magnetic_atom": 24}, {"order": "spins opposed in none of the Cr–Cr pairs at 3.74 Å, all at 4.54 Å and none at 4.67 Å", "energy_meV_per_magnetic_atom": 30}, {"order": "spins opposed in all of the Cr–Cr pairs at 3.74 Å, half at 4.54 Å and half at 4.67 Å", "energy_meV_per_magnetic_atom": 38}]}, "structure": {"cell": {"a": 8.35, "b": 3.794, "c": 7.952, "beta": 107.45}, "sites": [["Cr", "4i", 0.3338, 0, 0.7812], ["Ni", "2a", 0, 0, 0], ["Rh", "4i", 0.0009, 0, 0.3299], ["Rh", "4i", 0.3322, 0, 0.4429], ["Rh", "4i", 0.3355, 0, 0.1065]], "relaxed_in": "r²SCAN", "starting_structure": "a calculated one from the Alexandria database"}, "ground_state": {"method": "r²SCAN", "program": "dft", "energy_above_hull_meV_per_atom": 64}, "notes_on_the_results": {"notes": ["By their coarse meshes of k-points, the list's energies can be several meV off.", "Spins are opposed in all of the Cr–Ni pairs at 2.67 Å and in all at 3.70 Å.", "This is the lowest state found from 15 collinear starts. The list's distances and energies, per Cr or Ni atom, are from rougher runs with fewer k-points, on the structure relaxed from parallel spins. With the two compared states relaxed and with the full k-points, the best other state whose large spins aren't parallel lies 16.9 meV per Cr or Ni atom higher. The list leaves out further states, from +45 up."]}}